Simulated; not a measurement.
{"formula": "CuCoFeF6", "space_group": "P4_2nm", "property": "effective masses", "method": {"name": "r²SCAN+U without spin–orbit coupling or phonons, as the bare bands' conductivity masses, averaged over each edge's carriers at 300 K", "program": "The DFT code and BoltzTraP2 26.3.1"}, "notes": ["A carrier's mass is the harmonic mean over directions.", "The distance to the next band is the least at one k-point, among the states within 0.1 eV of the edge.", "A density-of-states mass is that of one band with both spins which would hold as many carriers.", "The moments are held in their order, which a real crystal may have lost at 300 K. Another order, even of nearly the same energy, can halve or double a heavy mass.", "These masses can depend strongly on the U, and with the same U two codes differed by a quarter in one of our tests. Real carriers in such a crystal may hop as small polarons, which are left out.", "Coordinates of k are in the reciprocal axes of the conventional cell.", "The remaining notes are on the crystal's structure and ground state.", "r²SCAN+U can choose the wrong magnetic order, or give one to a crystal that really has none."], "caution": "Some of these results are doubtful; see the notes after them.", "values": {"electron_mass_mₑ": 7.1, "electron_masses_by_direction_mₑ": {"in the ab plane": 9.5, "along c": 4.7}, "electron_density_of_states_mass_mₑ": 5.3, "effective_density_of_conduction_states_at_300_K_per_cm3": 3e+20, "conduction_bottom_at": "A", "distance_to_the_next_conduction_band_of_its_spin_eV": 0.0, "distance_to_the_conduction_bottom_of_the_other_spin_eV": 2.4, "hole_mass_mₑ": 11, "hole_masses_by_direction_mₑ": {"in the ab plane": 13, "along c": 7.7}, "hole_density_of_states_mass_mₑ": 12, "effective_density_of_valence_states_at_300_K_per_cm3": 1e+21, "valence_top_at": "near k = (0.5, 0.22, 0.5)", "distance_to_the_next_valence_band_of_its_spin_eV": 0.0, "distance_to_the_valence_top_of_the_other_spin_eV": 1.03}, "structure": {"cell": {"a": 4.631, "c": 9.775}, "sites": [["Cu", "2a", 0, 0, 0], ["Co", "2a", 0, 0, 0.3337], ["Fe", "2a", 0, 0, 0.6667], ["F", "4c", 0.1983, 0.1983, 0.1699], ["F", "4c", 0.2036, 0.2036, 0.4985], ["F", "4c", 0.1984, 0.1984, 0.8316]], "relaxed_in": "r²SCAN+U (U = 2.3 eV on Co and 2.5 eV on Fe)", "starting_structure": "a calculated one from the Alexandria database"}, "ground_state": {"method": "r²SCAN+U", "program": "dft", "energy_above_hull_meV_per_atom": 27, "magnetic_order": "ferrimagnetic", "kind_of_order_is_decided_in_this_method": false}, "notes_on_the_results": {"notes": ["HSE06 puts the valence top at A, so the holes' masses may differ from these.", "The gap of these bands, 0.30 eV, is well under HSE06's, 1.32, but HSE06 can overstate the gaps of such compounds, so either may be the nearer.", "The real crystal may be a metal, without these band edges.", "The remaining notes are on the crystal's structure and ground state.", "The magnetic order is undecided, since the lowest states are too close to rank with confidence.", "The crystal has moments on Cu, which has no U, and in our tests on such compounds so narrow a gap in r²SCAN+U was typically a seventh of HSE06's."], "on_the_method": {"known_error": "We have no test on magnets or on bands as narrow as its electrons' and holes', whose masses depend strongly on the functional and the U, and whose real carriers often hop as small polarons."}}, "run_times": {"this_property": ["r²SCAN+U single point with band energies, 6 runs (18 atoms, 200 k-points, spin-polarised): from 17 s (bands at 40 k-points) to 81 s (bands at 320 k-points) on 16 vCPUs, summing to 4.7 min.", "BoltzTraP2, band interpolation and Boltzmann transport (18 atoms, 4 bands, 262 irreducible k-points): 4 s on 4 vCPUs (AMD EPYC).", "Together these used 76 vCPU-minutes."]}}